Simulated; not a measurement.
{"step": "CH2* → CH* + H*", "face": "Rh(111)", "about": "Part of a network of reactions for the thermal atomic layer deposition of Rh on itself. The slab was cut from the crystal at rev-vdW-DF2's lattice (a = 3.811 Å), and is 6.6 Å thick, with its lowest 50% of atoms held. In rev-vdW-DF2's tests of this slab with Cl, CO and an adatom, a finer k-mesh than the energies' moved an energy of adsorption by up to 0.01 eV (0.6%), a wider cell (where the site was the same) by 0.04 eV (2.1%), and more held layers by 0.06 eV (3.0%), where the percentages are of those energies' mean size. The clean slab has no moment in rev-vdW-DF2, but r²SCAN+rVV10 has a magnetic state that is 3 meV an atom lower, which isn't used.", "method": "Plane-wave PAW DFT in our DFT code. rev-vdW-DF2 made the structures and vibrations, from starts that learned potentials proposed, and r²SCAN+rVV10, optB88-vdW and RPBE are single points on those structures. optB88-vdW is close kin to rev-vdW-DF2, so their agreement shows little, and RPBE has no dispersion, so it binds large fragments too weakly. A star marks what is adsorbed. Each fragment is alone in its cell on a clean face, where a film that grows is crowded and rough. Energies are electronic, with no zero-point energy unless they say so. The slab is Rh64, with its lowest 32 atoms held, in a cell of 1.01 nm² by 22.5 Å, with a dipole correction. Its k-mesh is 2×2 shifted for structures and 3×3 shifted for energies, which are extrapolated from a Gaussian smearing of 0.2 eV. Each energy had a search for lower electronic states. rev-vdW-DF2's also tested for a magnet, and the other methods have spin only where it found one. Wavenumbers are with the slab held still, so by the reduced mass the stretch of a bond to one of its atoms is too low, by up to about half where that atom is much the lighter. Reactants and products are each at their lowest found, and apart, from runs that aren't among those timed here. Atoms count as bonded within 1.22 times the sum of their covalent radii plus 0.1 Å, and hollows of different stacking aren't told apart.", "search": "The learned potential PET-MAD began 18 scans and 40 guesses with the bonds half made, and refined the lowest, which it also tried at 24 other places. Another learned potential climbed from 32 copies of the lowest tops. DFT tried 3 of the lowest paths, and a lower one may exist. Moves between sites and conformers are taken to be faster than the step. One calculator jumped between all these structures, which is the likely cause of any warning on its trajectory's energy.", "known_errors": ["Against 15 barriers of small molecules on Ru, Rh, Ir and NiAl, derived from measurements (three are those of functionals that match molecular beams, one of them RPBE), the mean absolute error was 0.41 eV (46% of the mean size) in rev-vdW-DF2, 0.50 (55%) in r²SCAN+rVV10, 0.35 (39%) in optB88-vdW and 0.16 (18%) in RPBE. On average rev-vdW-DF2 put the 7 from the gas 0.56 eV (77%) too low, the 5 splittings on the surface 0.29 eV (31%) too low and the 3 recombinations 0.28 eV (22%) too high. In rev-vdW-DF2, 29 differences between them of over 0.2 eV (0.87 on average) were 58% off, and 86% had the right sign. So rev-vdW-DF2 missed our pass mark (0.2 eV and 25%, with differences under 50% off and 85% right in sign). RPBE met it. Trends between faces are barely tested. No measured case had a halogen, a precursor or a large ligand, or was on Mo or a silicide.", "A random 162 steps were searched again on PET-MAD alone, about three times as hard and from another seed. In rev-vdW-DF2 its top was over 0.1 eV lower (about 14% of a typical barrier) in 24, and that much higher in 11. Only 10 of the lower ones were converged saddles that lead to the products, and those were at most 0.5 eV lower.", "As a test of the program alone, VASP made r²SCAN+rVV10 single points on the same structures for 1099 steps of smaller fragments without spin. Its barriers differed from our DFT code's by a mean 0.004 eV (0.6% of their mean size), and by at most 0.03."], "outcome": "The top is a saddle that was converged on DFT's forces, with a negative curvature along its mode. DFT relaxations from its two sides gave the structures before and after it. Those could stop at 0.05 eV/Å, so either may be a shelf and no true minimum.", "top_above_the_reactants_eV": {"rev-vdW-DF2": 0.05, "r²SCAN+rVV10": 0.04, "optB88-vdW": 0.08, "RPBE": 0.07, "range": "0.04 eV, of values near zero (0.04 eV without RPBE)"}, "reaction_energy_eV": {"rev-vdW-DF2": -0.59, "r²SCAN+rVV10": -0.65, "optB88-vdW": -0.56, "RPBE": -0.55, "range": "0.10 eV, 17% of their mean size (0.09 eV without RPBE)", "signs": "agree"}, "rates": {"about": "By transition-state theory, at kT/h over the highest in free energy of the top and the two sides, with no tunnelling, diffusion or count of equivalent paths. Where two fragments meet, a constant is per site, and is to be multiplied by both coverages. The adsorbate's atoms vibrate harmonically on a rigid slab, with imaginary modes and those under 50 cm⁻¹ raised to that, which understates the entropy of what is loosely bound.", "°C": [200, 300, 400], "forward": {"rev-vdW-DF2_zero_point_change_to_the_top_eV": -0.06, "rev-vdW-DF2_prefactor_over_the_top_at_300_°C_per_s": "7.2e+12", "log10_rate_constant_per_s": {"rev-vdW-DF2": [12.9, 13.0, 13.0], "r²SCAN+rVV10": [13.0, 13.1, 13.1], "optB88-vdW": [12.6, 12.7, 12.7], "RPBE": [12.7, 12.8, 12.8], "range": [0.4, 0.4, 0.4], "range_without_RPBE": [0.4, 0.4, 0.4]}}, "backward": {"rev-vdW-DF2_zero_point_change_to_the_top_eV": -0.01, "rev-vdW-DF2_prefactor_over_the_top_at_300_°C_per_s": "1.3e+13", "log10_rate_constant_per_s": {"rev-vdW-DF2": [6.3, 7.5, 8.4], "r²SCAN+rVV10": [5.7, 7.1, 8.0], "optB88-vdW": [6.3, 7.6, 8.4], "RPBE": [6.6, 7.8, 8.6], "range": [0.9, 0.7, 0.6], "range_without_RPBE": [0.6, 0.5, 0.4]}}}, "in_rev-vdW-DF2": {"apart": {"CH2*": "C to 3 Rh; H to 1 Rh", "CH*": "C to 3 Rh", "H*": "H to 3 Rh"}, "along_the_path": {"before": {"eV_against_the_top_on_the_structures_mesh": -0.03, "parting_C1–H3_Å": 1.23, "bonded": "C to 3 Rh; H to 1 Rh"}, "top": {"eV_against_the_top_on_the_structures_mesh": 0.0, "parting_C1–H3_Å": 1.44, "bonded": "C to 3 Rh; H to 1 Rh"}, "after": {"eV_against_the_top_on_the_structures_mesh": -0.67, "parting_C1–H3_Å": 3.22, "bonded": "C to 3 Rh; H to 3 Rh"}}, "at_the_top": {"bonds_to_the_slab_Å": {"C1–Rh(s)": [2.0, 2.0, 2.05], "H3–Rh(s)": [1.64]}, "own_bonds_Å": {"C1–H2": 1.1}, "bader_charge_e": -0.25, "bader_charges_e": {"C1": -0.36, "H2": 0.1, "H3": 0.02}, "work_function_eV": {"clean": 5.43, "with_it": 5.16}, "d_band_centre_of_the_bonded_atoms_when_clean_eV": -1.77, "largest_move_of_a_slab_atom_Å": 0.1, "wavenumbers_cm-1": "595i 345 403 421 587 669 1013 1879 2965", "structure_Å": "C1 0.00 0.00 1.33; H2 0.27 0.15 2.39; H3 -1.21 -0.67 1.71; Rh(s) -1.42 -0.81 0.09; Rh(s) 1.34 -0.82 0.09; Rh(s) -0.05 1.57 0.09"}}, "run_times": ["a search for a fragment's poses with the learned potential PET-MAD (67 atoms): 74 s on 16 vCPUs (AMD EPYC).", "a search for a step's saddles with the learned potential PET-MAD (67 atoms): 391 s on 16 vCPUs (AMD EPYC).", "rev-vdW-DF2 search for a saddle and its ends in our DFT code, with the learned potential PET-MAD choosing the steps (67 atoms): 479 s on 16 vCPUs (AMD EPYC).", "rev-vdW-DF2 relaxation of a slab in our DFT code (64 atoms): 27 s on 16 vCPUs (AMD EPYC).", "rev-vdW-DF2 single point on a slab in our DFT code, with a search for lower electronic states, 3 runs (64 to 67 atoms): 21 to 254 s each on 16 vCPUs (AMD EPYC).", "r²SCAN+rVV10 single point on a slab in our DFT code, with a search for lower electronic states, 2 runs (64 to 67 atoms): 103 to 115 s each on 16 vCPUs (AMD EPYC).", "optB88-vdW single point on a slab in our DFT code, with a search for lower electronic states, 2 runs (64 to 67 atoms): 43 to 56 s each on 16 vCPUs (AMD EPYC).", "RPBE single point on a slab in our DFT code, with a search for lower electronic states, 2 runs (64 to 67 atoms): 26 to 35 s each on 16 vCPUs (AMD EPYC).", "searches for saddles and their ends with a learned potential, and not DFT (67 atoms): 14 s on one shared H100.", "rev-vdW-DF2 force constants of an adsorbate by finite differences in our DFT code (67 atoms): 174 s on 16 vCPUs (AMD EPYC)."]}